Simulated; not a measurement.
{"formula": "NaAlSi", "space_group": "P4/nmm", "property": "Bader charges", "method": {"name": "r²SCAN, with Bader's analysis of the density", "program": "our DFT code", "known_error": "In our tests on over 100 crystals, our DFT code's and VASP's mean charges of an element differed by 0.01 e in the median, and by about 0.3 e at most, in perchlorates, where our DFT code's match a calculation with all the electrons."}, "notes": ["A Bader charge is not an oxidation state: in a salt it's usually smaller, and in an alloy it also counts how the atoms share the space.", "Our own script averages the atoms' charges, and gives any maximum of the density on a bond between two like atoms of a non-metal or metalloid to those atoms.", "Electrons between the atoms, as in an electride, count as an atom's unless the density has a maximum there."], "caution": "The crystal's structure or ground state is in some doubt; see the notes after the results.", "values": {"mean_charges_e": {"Na": 0.82, "Al": 1.77, "Si": -2.59}, "mean_basin_volumes_Å3": {"Na": 10.3, "Al": 8.4, "Si": 43.1}}, "structure": {"origin_choice": 2, "cell": {"a": 4.107, "c": 7.325}, "sites": [["Na", "2c", 0.25, 0.25, 0.3628], ["Al", "2a", 0.75, 0.25, 0], ["Si", "2c", 0.25, 0.25, 0.7918]], "relaxed_in": "r²SCAN", "starting_structure": "a measured one from the Crystallography Open Database"}, "ground_state": {"method": "r²SCAN", "program": "our DFT code", "energy_above_hull_meV_per_atom": 0, "magnetic_order": "none"}, "notes_on_the_results": {"notes": ["The remaining notes are on the crystal's structure and ground state.", "The ground state's bands, in r²SCAN, touch or overlap only slightly, and that functional can close a real gap."]}, "run_times": {"this_property": ["Our DFT code, r²SCAN single point with Bader charges (6 atoms, 720 k-points): 8 s on 4 vCPUs (AMD EPYC)."]}}